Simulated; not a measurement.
{"formula": "U2NpN6", "space_group": "C2/m", "property": "electric field gradients and quadrupole couplings", "method": {"name": "r²SCAN", "program": "dft", "known_error": "In our tests on 74 crystals, none a known magnet or with a U, 83 quadrupole couplings lay typically 10% from the measured ones, but small ones can be far off, and in four salts with nearly degenerate d orbitals Fe's Mössbauer splittings were mostly 1.6 to 3 times too large."}, "notes": ["The gradients are for atoms at rest. Vzz is the tensor's principal value of largest size. A coupling is the size of eQVzz/h, for the isotope's tabulated quadrupole moment Q (Stone, IAEA, INDC(NDS)-0833, 2021). A site's number counts its element's sites in the structure's order.", "Spin–orbit coupling is left out, which can move the gradients at and beside U and Np. In our tests it moved some heavy elements' by next to nothing, and Bi's in Bi₂Se₃ by over half.", "The gradients are those of the magnetic state, whose order, uneven filling of the orbitals or slight distortion can give a site a gradient or an asymmetry that the structure's symmetry forbids. Where it makes a site's atoms differ, the largest is given. An NQR line leaves out the hyperfine field of that order, which would split it.", "The remaining notes are on the crystal's structure and ground state.", "A partly filled 5f shell has several states in r²SCAN, and a calculation can end in one that is up to 0.1 eV per atom above the lowest, with another gap and another ranking of the magnetic orders. An order of the 5f electrons can distort a crystal far more here than it really does: in our tests it strained a cubic one by 3.5%. In our tests against measurement, r²SCAN bound U₂N₃ too strongly, by 0.12 to 0.15 eV per atom, though it had UN's formation energy right.", "The ground state's moments on neptunium are the spins alone, without the orbital moments that spin–orbit coupling brings. The real moments on neptunium, and their order, may be quite different, or they may vanish.", "r²SCAN puts the filled 5f levels of neptunium too high and the empty ones too low, so the real gap may be much wider than r²SCAN's.", "The ground state's two gaps alone don't show whether spin–orbit coupling has inverted the bands.", "r²SCAN can choose the wrong magnetic order, or give one to a crystal that really has none."], "values": {"sites": {"U": {"Vzz_1e21_V_per_m2": null}, "Np": {"Vzz_1e21_V_per_m2": null}, "N1": {"Vzz_1e21_V_per_m2": -0.39, "asymmetry": 0.06, "Vzz_axis": "at 49° to its shortest bond (to Np)", "isotope": "14N", "quadrupole_coupling_size_MHz": 0.19, "highest_NQR_line_MHz": 0.146}, "N2": {"Vzz_1e21_V_per_m2": 1.2, "asymmetry": 0.23, "Vzz_axis": "at 80° to its shortest bond (to U)", "isotope": "14N", "quadrupole_coupling_size_MHz": 0.593, "highest_NQR_line_MHz": 0.478}, "N3": {"Vzz_1e21_V_per_m2": -0.79, "asymmetry": 0.17, "Vzz_axis": "towards a neighbouring U", "isotope": "14N", "quadrupole_coupling_size_MHz": 0.392, "highest_NQR_line_MHz": 0.31}}}, "structure": {"cell": {"a": 12.169, "b": 3.73, "c": 5.275, "beta": 113.74}, "sites": [["U", "4i", 0.3341, 0, 0.3379], ["Np", "2a", 0, 0, 0], ["N", "4i", 0.1612, 0, 0.9378], ["N", "4i", 0.1728, 0, 0.4506], ["N", "4i", 0.4922, 0, 0.7422]], "relaxed_in": "r²SCAN", "starting_structure": "a calculated one from the Alexandria database"}, "ground_state": {"method": "r²SCAN", "program": "dft", "energy_above_hull_meV_per_atom": 59, "magnetic_order": "ferromagnetic"}, "notes_on_the_results": {"notes": ["In 10²¹ V/m², Vzz comes out as +4.58 (asymmetry 0.42) at U and +15.2 (asymmetry 0.71) at Np. That isn't given as a value, since the f shell may be partly filled, and this calculation can't be relied on for which of its orbitals are filled.", "By Löwdin's projections, N1's p orbital along the axis of Vzz holds 1.27 electrons, and the two across it 1.27 each on average; N2's p orbital along the axis of Vzz holds 1.26 electrons, and the two across it 1.27 each on average; N3's p orbital along the axis of Vzz holds 1.28 electrons, and the two across it 1.26 each on average. These counts move charge from anions to cations, so they compare only between sites with like neighbours, and to about 0.03 electron. In our tests an imbalance of under 0.2 electron followed the gradient poorly.", "The remaining notes are on the crystal's structure and ground state.", "The crystal's relaxation began in space group Immm with 9 atoms in the primitive cell, and didn't keep that symmetry."]}, "run_times": {"this_property": ["r²SCAN single point with electric field gradients (36 atoms, 256 k-points, spin-polarised): 13 min on 16 vCPUs (Intel Xeon).", "r²SCAN single point (36 atoms, 256 k-points, spin-polarised): 5.5 min on 16 vCPUs (Intel Xeon).", "Together these used 4.9 vCPU-hours."]}}